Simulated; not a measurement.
{"formula": "HoMoC2", "space_group": "Pnma", "property": "Bader charges", "method": {"name": "r²SCAN, with Bader's analysis of the density", "program": "our DFT code", "known_error": "In our tests on ten compounds of lanthanides with 4f in the core, our DFT code's charge on the lanthanide was 0.03 to 0.08 e higher than VASP's, and no other element's differed by more."}, "notes": ["A Bader charge is not an oxidation state: in a salt it's usually smaller, and in an alloy it also counts how the atoms share the space.", "Our own script averages the atoms' charges, and gives any maximum of the density on a bond between two like atoms of a non-metal or metalloid to those atoms.", "Electrons between the atoms, as in an electride, count as an atom's unless the density has a maximum there.", "The remaining notes are on the crystal's structure and ground state.", "Ho is calculated as trivalent, with its 4f electrons held in the core, so their moment and levels are left out. Its PAW file is pslibrary's, regenerated with an added f projector that was set by agreement with VASP."], "values": {"mean_charges_e": {"Ho": 1.75, "Mo": 1.42, "C": -1.58}, "mean_basin_volumes_Å3": {"Ho": 13.4, "Mo": 12.5, "C": 12.7}}, "structure": {"cell": {"a": 5.679, "b": 3.366, "c": 10.731}, "sites": [["Ho", "4c", 0.0872, 0.25, 0.1377], ["Mo", "4c", 0.4001, 0.25, 0.8898], ["C", "4c", 0.1576, 0.25, 0.7528], ["C", "4c", 0.2243, 0.25, 0.4838]], "relaxed_in": "r²SCAN", "starting_structure": "a calculated one from the Materials Project"}, "ground_state": {"method": "r²SCAN", "program": "our DFT code", "energy_above_hull_meV_per_atom": 21, "magnetic_order_without_4f_moments": "none"}, "run_times": {"this_property": ["Our DFT code, r²SCAN single point with Bader charges (16 atoms, 448 k-points): 18 s on 16 vCPUs (AMD EPYC)."]}}